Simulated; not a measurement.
{"formula": "ZnAlSbTe", "space_group": "R3m", "property": "point defect", "of": {"defect": "Zn vacancy"}, "method": {"name": "DD-RSH-CAM supercell at one k-point, with the atoms held where r²SCAN+rVV10 left them after a search in PBEsol, and corrected for its size", "program": "VASP 6.6.1, with our DFT code for the band gap and the permittivities, and pydefect 0.10.1 for the correction", "known_error": "This sort of defect wasn't checked systematically, but donors' levels deeper than 0.1 eV were 0.4 eV from measured ones on average, and anion vacancies' 0.2 eV."}, "notes": ["Charges from +2 to −2 were calculated, in a supercell of 48 atoms whose images lie 11.5 Å apart. There, at one mean-value k-point, away from Γ, VASP relaxed 13 defect structures with PBEsol, and then, with r²SCAN+rVV10, the best at each charge that the defect held. A relaxation stops, often at its first step in the second functional, once it is predicted to gain under 4 meV more in the first or 8 meV in the second, and that gain is counted. One that runs out of steps may have up to 50 meV left. The size correction (after Kumagai and Oba) uses a static permittivity of 11.0 to 11.2 by axis.", "At a charge of 0 or above, the vacancy's holes can bond the anions around it in many ways. So further starting structures brought those anions together, or moved one towards the empty site. The most promising new structures, if any, were also relaxed in r²SCAN+rVV10, and count where it finds them clearly lower. A still lower one isn't ruled out.", "The remaining notes are on the crystal's structure and ground state.", "The gap in r²SCAN+rVV10 is typically 20 to 30% too narrow, by our tests.", "With spin–orbit coupling a gap in r²SCAN+rVV10 is usually too narrow, so it needn't be nearer the real one than the gap without."], "caution": "Some of these results are doubtful; see the notes after them.", "values": {"host_band_gap_eV": 2.28, "stable_charges": [0, -1, -2], "further_charges_may_be_stable": true, "transition_levels": [{"charges": "0/-1", "above_valence_band_eV": null, "below_conduction_band_eV": null}, {"charges": "-1/-2", "above_valence_band_eV": 0.81, "below_conduction_band_eV": 1.47}]}, "structure": {"cell": {"a": 4.33, "c": 21.197}, "sites": [["Zn", "3a", 0, 0, 0], ["Al", "3a", 0, 0, 0.4969], ["Sb", "3a", 0, 0, 0.1229], ["Te", "3a", 0, 0, 0.6225]], "relaxed_in": "r²SCAN+rVV10", "starting_structure": "a calculated one from the Alexandria database"}, "ground_state": {"method": "r²SCAN+rVV10", "program": "our DFT code", "energy_above_hull_meV_per_atom": 9, "magnetic_order": "none"}, "notes_on_the_results": {"notes": ["VASP then ran DD-RSH-CAM on two of the defect's structures and on the perfect cell, with the atoms held. Those are the states that were stable in r²SCAN or might become so, and the hybrid hasn't tested any other charge. The valence-band top is the perfect cell's highest level, moved by r²SCAN's step from its k-point to the true top, and the gap of 2.3 eV is DD-RSH-CAM's by our DFT code. These values leave out spin–orbit coupling, which narrows the ground state's gap by 0.22 eV. DD-RSH-CAM's share of exact exchange falls from 100% at short range to 11% at long range, which is the inverse of the crystal's electronic permittivity, and is half way between at 0.4 Å.", "As the Fermi level rises through the gap, the defect's charge goes from 0 to −1, then −2. (0/−1) isn't settled: at a charge of 0, a further hole may well be held like the one before it, but this method can't show by how much. (−1/−2) lies 0.81 eV above the valence-band top and 1.47 eV below the conduction-band bottom. It isn't known whether the defect can turn positive.", "Counting from the valence-band top, the study from r²SCAN+rVV10's energies, in HSE06's gap of 2.1 eV, has (0/−1) not settled; (−1/−2) at 0.78 eV. That puts (−1/−2) 1.27 eV below HSE06's conduction-band bottom. That study's energy at a charge of −1 isn't plain r²SCAN's, whose self-interaction tends to spread a carrier. The trapped hole's energy is taken from its orbital, as calculated in the same structure without that carrier.", "At a charge of −2, its nearest Sb (at first 2.60 Å away) moves about 0.2 Å inwards, and its 3 nearest Te (at first 2.67 Å away) move about 0.15 Å inwards. At a charge of −1, with one unpaired electron and 55% of the atoms' spin on one Sb, its nearest Sb (at first 2.60 Å away) moves about 0.05 Å outwards, and its 3 nearest Te (at first 2.67 Å away) move about 0.2 Å inwards.", "At a charge of −1 a carrier has a wide orbital, which in so small a cell gains up to 0.18 eV too much by exchange with itself, so it may be bound that much less. With self-interaction taken out, the study in r²SCAN traps a hole 0.78 eV from the valence-band top, at a charge of −1. Methods can differ by half an eV or more on such a carrier, even on one structure."]}, "run_times": {"this_property": ["Our DFT code, r²SCAN DFPT permittivity and Born charges with their ground state (4 atoms, 196 k-points, further k-points of its own for the field's response): 53 s on 4 vCPUs (AMD EPYC 9R45).", "Our DFT code, RPA@r²SCAN dielectric matrix at one q-point with its ground state (4 atoms, 4 k-points, 1,030 empty bands, 150 eV screening cutoff): 4 s on 16 vCPUs (AMD EPYC).", "Our DFT code, DD-RSH-CAM single point (4 atoms, 108 k-points): 11 s on 16 vCPUs (AMD EPYC).", "Our DFT code, r²SCAN single point, 2 runs (4 atoms): 4 s (108 k-points) and 7 s (392 k-points) on 4 vCPUs (Intel Xeon 6975P-C).", "Our DFT code, r²SCAN single point with band energies, 3 runs (4 atoms): from 6 s (196 k-points, bands at 4 k-points) to 7 s (108 k-points, bands at 9 k-points) on 4 vCPUs, summing to 20 s.", "Our DFT code, HSE06 single point (4 atoms, 108 k-points): 27 s on 16 vCPUs (AMD EPYC).", "Our DFT code, r²SCAN DFPT Γ-point phonons, permittivity and Born charges with their ground state (4 atoms, 196 k-points, further k-points of its own for the field's response): 30 s on 16 vCPUs (AMD EPYC).", "pydefect, finite-size charge corrections, 15 runs: 2 to 3 s each on 4 vCPUs, summing to 33 s.", "Its runs, timed or not, include those on the perfect crystal, and the semilocal search for the defect's structures."]}}